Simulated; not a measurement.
{"formula": "Ti5Ir6Al", "space_group": "Immm", "property": "plasma frequency and Fermi velocity", "method": {"name": "r²SCAN", "program": "The DFT code and BoltzTraP2 26.3.1", "known_error": "In our tests on 28 metals, its plasma frequencies missed the measured ones by 13% in the median and were mostly too high, most of all in the magnets Fe and FeSn, at 1.7 and 2.6 times the measured."}, "notes": ["BoltzTraP2 interpolated the bands from 1860 irreducible k-points. The sums over the Fermi surface are at 300 K, without spin–orbit coupling. The plasma frequency is Drude's, unscreened. All electrons are taken to have one mean free path λ, which isn't calculated. Correlations that make electrons heavier are left out.", "These are the figures of the magnetic order that is given, and can change much with that order.", "The remaining notes are on the crystal's structure and ground state.", "r²SCAN can give a metal moments that are too large, or that the real one lacks, and can choose the wrong order."], "structure": {"cell": {"a": 4.16, "b": 6.833, "c": 12.354}, "sites": [["Ti", "2a", 0, 0, 0], ["Ti", "4i", 0, 0, 0.3252], ["Ti", "4j", 0.5, 0, 0.1516], ["Ir", "4h", 0, 0.2267, 0.5], ["Ir", "8l", 0, 0.264, 0.1676], ["Al", "2d", 0.5, 0, 0.5]], "relaxed_in": "r²SCAN", "starting_structure": "a calculated one from the Alexandria database"}, "values": {"plasma_frequency_eV": 3.63, "rms_fermi_velocity_1e5_m_per_s": 3.7, "resistivity_times_mean_free_path_1e-16_ohm_m2": 17.2, "lowest_plasma_frequency_eV": 1.95, "highest_plasma_frequency_eV": 5.3, "resistivity_times_mean_free_path_along_best_axis_1e-16_ohm_m2": 8.82, "resistivity_times_mean_free_path_along_worst_axis_1e-16_ohm_m2": 54.0}, "ground_state": {"method": "r²SCAN", "program": "dft", "energy_above_hull_meV_per_atom": 0, "magnetic_order": "antiferromagnetic"}, "notes_on_the_results": {"notes": ["The plasma frequency is 5.30 eV along b, 2.76 along a and 1.95 along c, with a root mean square of 3.63. On their own k-mesh, these sums have 0.54 states per eV and atom at the Fermi level.", "The resistivity times λ is 8.82 × 10⁻¹⁶ Ω m² along b, 23.6 along a and 54.0 along c, with a harmonic mean of 17.2."]}, "run_times": {"this_property": ["r²SCAN single point with band energies, 21 runs (24 atoms, 240 k-points, spin-polarised): from 44 s (bands at 50 k-points) to 1.8 min (bands at 282 k-points) on 16 vCPUs (AMD EPYC), summing to 32 min.", "BoltzTraP2, band interpolation and Boltzmann transport, 5 runs (24 atoms, 22 bands): from 8 s (50 irreducible k-points) to 42 s (1,860 irreducible k-points) on 4 vCPUs (AMD EPYC), summing to 85 s.", "Together these used 8.6 vCPU-hours."]}}